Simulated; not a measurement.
{"formula": "Ti3Fe2Ag", "space_group": "P4/mmm", "property": "magnetic ordering temperature, exchange couplings and magnons", "method": {"name": "r²SCAN linear response, with a classical Monte Carlo", "program": "The DFT code and UppASD 6.0.2"}, "notes": ["The spins are turned slightly, with all the electrons free to relax, and the energy is mapped on E = −Σ J e·e over pairs of unit vectors, so a positive J favours parallel spins.", "The Curie–Weiss temperature is much rougher than an ordering temperature, and can have the wrong sign where couplings compete.", "A coupling's neighbours are the number of such pairs that an atom of its first site has, on average.", "An element's sites are numbered as they come in the structure.", "The remaining notes are on the crystal's structure and ground state.", "r²SCAN puts the magnetic metals Cr, Fe and Co too low in energy beside many of their compounds, so one that has been made can seem unstable, most of all where that element is among its competing phases.", "r²SCAN can give a metal moments that are too large, or that the real one lacks, and can choose the wrong order."], "caution": "Some of these results are doubtful; see the notes after them.", "structure": {"cell": {"a": 2.998, "c": 9.814}, "sites": [["Ti", "1a", 0, 0, 0], ["Ti", "2g", 0, 0, 0.2981], ["Fe", "2h", 0.5, 0.5, 0.1562], ["Ag", "1d", 0.5, 0.5, 0.5]], "relaxed_in": "r²SCAN", "starting_structure": "a guess, made by putting other elements into a known structure and scaling its cell"}, "values": {"neel_temperature_K": 776, "mean_field_temperature_K": 1010, "curie_weiss_temperature_K": 953, "model_keeps_the_order": true, "magnon_bandwidth_meV": 488, "fastest_magnon_speed_km_per_s": 24, "slowest_magnon_speed_km_per_s": 15, "mean_spins_by_hirshfeld_partitioning_μB": {"Fe": 1.48}, "chief_couplings": [{"pair": "Fe–Fe", "distance_Å": 3.0, "neighbours": 4, "spins": "parallel", "J_meV": 32.0}, {"pair": "Fe–Fe", "distance_Å": 3.07, "neighbours": 1, "spins": "parallel", "J_meV": 38.0}, {"pair": "Fe–Fe", "distance_Å": 4.24, "neighbours": 4, "spins": "parallel", "J_meV": 6.3}, {"pair": "Fe–Fe", "distance_Å": 4.29, "neighbours": 4, "spins": "parallel", "J_meV": 5.5}, {"pair": "Fe–Fe", "distance_Å": 5.23, "neighbours": 4, "spins": "parallel", "J_meV": 0.9}, {"pair": "Fe–Fe", "distance_Å": 6.0, "neighbours": 4, "spins": "parallel", "J_meV": 8.1}, {"pair": "Fe–Fe", "distance_Å": 6.74, "neighbours": 1, "spins": "opposed", "J_meV": -3.0}, {"pair": "Fe–Fe", "distance_Å": 6.74, "neighbours": 4, "spins": "parallel", "J_meV": 0.7}]}, "ground_state": {"method": "r²SCAN", "program": "dft", "energy_above_hull_meV_per_atom": 51, "magnetic_order": "antiferromagnetic"}, "notes_on_the_results": {"notes": ["In this calculation it is a metal. The moments on Ti1 (0.91 μB) and Ti2 (0.68 μB) count as induced, and not as spins. Induced moments are by Hirshfeld's partitioning. The spins of Fe are given the atoms' own moments, by Hirshfeld's partitioning, since the DFT code's figure for the moment that turns with each is much smaller, or of the other sign. The magnons depend on that choice, and are rough.", "All of one atom's couplings add up to: Fe +262 meV. In such a sum each counts as positive where it favours this order. The model fades them out between 12 and 24 Å, and each sum is of the faded ones, though the chief couplings are given whole. In the model, parallel spins lie 7.8 meV per spin above this order, with the structure held.", "In the model this order is stable against every small turn, so no spiral, canting or other order lies lower.", "The magnons are from linear spin-wave theory without anisotropy. The higher magnons would be broadened by the electrons' spin flips.", "The response is on a k-mesh of 867 points, with a smearing of 0.1 eV.", "A metal's distant couplings converge slowly. In our test on 142 metals of up to 16 atoms, by the force theorem, a k-mesh 1.5 times as fine, with the couplings faded out by 36 Å, changed the mean-field temperature by a median 1%. It changed those stiffnesses and magnon speeds that we would give as values by a median 3%, and one in ten by over 14%, and it reversed the order's stability against small turns in 9 of the metals."]}, "run_times": {"this_property": ["r²SCAN single point (12 atoms, 98 k-points, spin-polarised, light settings): 11 s on 4 vCPUs (AMD EPYC).", "r²SCAN single point with exchange couplings (12 atoms, 867 k-points, spin-polarised): 8.9 min on 8 vCPUs (Intel Xeon).", "UppASD, classical Heisenberg Monte Carlo temperature scan with the model's ground state and spin waves (4 spins and 2,666 couplings per cell, supercells of some thousands of spins): 9.7 min on 4 vCPUs (Intel Xeon).", "Together these used 1.8 vCPU-hours."]}}